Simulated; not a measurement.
{"formula": "Li2GeO3", "space_group": "Cmc2_1", "property": "point defect", "of": {"defect": "Li vacancy"}, "method": {"name": "r²SCAN supercell at one k-point, searched from several starting structures in PBEsol, corrected for its size, and set against HSE06's band edges", "program": "VASP 6.6.1, with our DFT code for the band edges and the permittivity, and pydefect 0.10.1 for the correction", "known_error": "This sort of defect wasn't checked systematically, but donors' levels deeper than 0.1 eV were 0.4 eV from measured ones on average, and anion vacancies' 0.6 eV, and localised holes were up to 0.8 eV too deep; formation energies were 0.5 eV off for Schottky and Frenkel pairs, nearly all in halides, and a like calculation of neutral oxygen vacancies was 0.8 eV off."}, "notes": ["Charges from +3 to −1 were calculated, in a supercell of 72 atoms whose images lie 9.6 Å apart. There, at one mean-value k-point, away from Γ, VASP relaxed 15 defect structures with PBEsol, and then, with r²SCAN, the best at each charge that the defect held. A relaxation stops, often at its first step in the second functional, once it is predicted to gain under 4 meV more in the first or 8 meV in the second, and that gain is counted. One that runs out of steps may have up to 50 meV left. The size correction (after Kumagai and Oba) uses a static permittivity of 5.8 to 7.5 by axis.", "The remaining notes are on the crystal's structure and ground state.", "The gap in r²SCAN is typically 20 to 30% too narrow, by our tests."], "caution": "Some of these results are doubtful; see the notes after them.", "values": {"host_band_gap_eV": 5.67, "stable_charges": [0, -1], "further_charges_may_be_stable": true, "transition_levels": [{"charges": "0/-1", "above_valence_band_eV": 2.16, "below_conduction_band_eV": 3.51, "kind": "hole localised at the defect"}], "formation_energy_with_fermi_level_at_valence_band_top_eV": {"+1": 2.2, "0": 2.13, "-1": 4.29}, "formation_energy_with_fermi_level_in_mid_gap_eV": 1.45, "growth_for_these_energies": {"favours_the_defect": "most", "chemical_potentials_from_elements_at_0_K_eV": {"Li": -3.1}, "in_equilibrium_with": ["O₂ gas at 1000 K and 1 bar", "solid Li₄Ge₅O₁₂ from the Materials Project"]}, "opposite_growth": {"chemical_potentials_from_elements_at_0_K_eV": {"Li": -1.73}, "in_equilibrium_with": ["elemental Ge", "solid Li₄GeO₄ from the Materials Project"], "adds_to_formation_energy_eV": 1.37}, "unpaired_electrons": {"0": 1, "-1": 0}, "capture_of_a_carrier": {"charge_before": 0, "captures": "electron", "zero_phonon_line_eV": 3.51, "relaxation_energy_eV": 1.13, "mean_phonon_energy_meV": 71, "huang_rhys_factor": 15.8, "classical_barrier_to_nonradiative_capture_eV": 1.26, "emission_peak_if_radiative_eV": 2.39, "emission_width_at_300_K_eV": 0.71}}, "structure": {"cell": {"a": 9.583, "b": 5.449, "c": 4.852}, "sites": [["Li", "8b", 0.1755, 0.158, 0], ["Ge", "4a", 0, 0.3209, 0.4912], ["O", "4a", 0, 0.3655, 0.8621], ["O", "8b", 0.1532, 0.1813, 0.3974]], "relaxed_in": "r²SCAN", "starting_structure": "a measured one from the Crystallography Open Database"}, "ground_state": {"method": "r²SCAN", "program": "our DFT code", "energy_above_hull_meV_per_atom": 5, "magnetic_order": "none"}, "notes_on_the_results": {"notes": ["Aligned by the mean electrostatic potential, HSE06's valence-band top lies 0.84 eV below r²SCAN's, and its conduction-band bottom 0.35 eV above r²SCAN's, whose gap is 4.48 eV with the supercell's settings. Unless it is said below, a deep level stays put while those edges move, so its depth changes by that edge's shift.", "At the level (0/−1) the hole is localised on a single O (one with 1 Ge and 2 Li neighbours). Its energy is taken from the orbital that it empties, in the distorted cell with that orbital filled, since r²SCAN would spread it out, and moves with the valence-band top from r²SCAN to HSE06. It isn't known whether the defect can turn positive, since no starting structure put a second hole into the first one's distortion.", "At a charge of −1, its 4 nearest O (at first 1.93 to 2.13 Å away) move about 0.15 Å outwards. At a charge of 0 the defect has the localised hole. 83% of its orbital is on one O. The O's bond to Ge, of 1.71 Å, lengthens by 0.10 Å, and its 2 bonds to Li, of 1.86 Å, lengthen by 0.12 Å.", "At a charge of +1 it or the atoms near it can rearrange, but the best such structure that was found misses being stable by 0.07 eV where it comes nearest: one O atom nearby moves 1.2 Å, and then has 1 O at 1.50 Å.", "At a charge of 0 the defect can capture an electron from the conduction-band bottom, which frees 3.51 eV. The atoms then move, by 1.9 amu^½ Å in mass-weighted distance, and give 1.13 eV to phonons, so the emission peaks at 2.39 eV. Of that relaxation, 0.38 eV is the correction for the cell's size, mostly for the ions' polarisation beyond it. The motion and its forces are only those within the cell. By the forces that set off that motion, the phonons' mean energy is 71 meV, and so the Huang–Rhys factor is 16. That makes the band 0.67 eV wide at half its height in the cold, and 0.71 eV at 300 K. The two states' parabolas cross 1.3 eV up, which is the classical barrier to capture without light. Any error in HSE06's gap passes into these energies. Stiff modes rule the phonons' mean energy, so the Huang–Rhys factor is a lower bound. In our tests in GaN, this method's emission peaks were 0.15 to 0.9 eV too low.", "By this method a hole also traps itself in the perfect crystal, by 0.90 eV, so no more than the rest of its depth binds it to the defect.", "O₂ is taken as no richer than at 1000 K and 1 bar, and all else is at 0 K. With the Fermi level less than 1.38 eV below the conduction-band bottom its energy is below zero, so it would form until it had pushed the Fermi level back.", "Only the nearest neighbours are listed, so longer bonds may be left out. HSE06 often makes so wide a gap too narrow, by a few tenths of an eV or, in the widest, by over 2 eV, so levels may lie further from one edge or both than is given, and one just inside the true gap may be missed. The edges' error also passes into the formation energies of charged states, and of those with a shallow or localised carrier.", "The remaining notes are on the crystal's structure and ground state.", "The crystal lies 5 meV per atom above another structure of this formula, one built by analogy with a form of Li₂SnO₃, in space group C2/c."]}, "run_times": {"this_property": ["Our DFT code, r²SCAN single point (12 atoms, 96 k-points): 5 s on 4 vCPUs (Intel Xeon 6975P-C).", "Our DFT code, HSE06 single point with band energies (12 atoms, 48 k-points, bands at 3 k-points): 31 s on 16 vCPUs (AMD EPYC).", "Our DFT code, r²SCAN single point with band energies (12 atoms, 162 k-points, bands at 4 k-points): 13 s on 4 vCPUs (AMD EPYC).", "Our DFT code, r²SCAN DFPT Γ-point phonons, permittivity and Born charges with their ground state (12 atoms, 96 k-points, further k-points of its own for the field's response): 35 s on 4 vCPUs (AMD EPYC 9R45).", "pydefect, finite-size charge corrections, 20 runs: 2 to 3 s each on 4 vCPUs, summing to 48 s.", "Its runs, timed or not, include those on the perfect crystal, and any on an element, but not those behind its hull of competing phases."]}}